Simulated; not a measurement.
{"formula": "Zr6BI12", "space_group": "R-3", "property": "Bader charges", "method": {"name": "r²SCAN+rVV10, with Bader's analysis of the density", "program": "our DFT code", "known_error": "In our tests on over 100 crystals, our DFT code's and VASP's mean charges of an element differed by 0.01 e in the median, and by about 0.3 e at most, in perchlorates, where our DFT code's match a calculation with all the electrons."}, "notes": ["Sites are numbered by element in the order of the structure's list, and are given only where an element's atoms differ by 0.05 e or more.", "A Bader charge is not an oxidation state: in a salt it's usually smaller, and in an alloy it also counts how the atoms share the space.", "Our own script averages the atoms' charges, and gives any maximum of the density on a bond between two like atoms of a non-metal or metalloid to those atoms.", "Electrons between the atoms, as in an electride, count as an atom's unless the density has a maximum there.", "The values leave out spin–orbit coupling.", "The remaining notes are on the crystal's structure and ground state.", "Without a U, r²SCAN+rVV10 can turn an insulating oxide or halide with moments into a metal.", "r²SCAN+rVV10 can give a metal moments that are too large, or that the real one lacks, and can choose the wrong order."], "caution": "The crystal's structure or ground state is in some doubt; see the notes after the results.", "values": {"mean_charges_e": {"Zr": 1.6, "B": -2.42, "I": -0.6}, "charges_of_unlike_sites_e": {"I1": -0.63, "I2": -0.57}, "mean_basin_volumes_Å3": {"Zr": 15.6, "B": 17.5, "I": 42.3}}, "structure": {"cell": {"a": 14.618, "c": 10.037}, "sites": [["Zr", "18f", 0.0414, 0.1456, 0.8661], ["B", "3a", 0, 0, 0], ["I", "18f", 0.0222, 0.5862, 0.6656], ["I", "18f", 0.0511, 0.1779, 0.3262]], "relaxed_in": "r²SCAN+rVV10", "starting_structure": "a calculated one from the Materials Project"}, "ground_state": {"method": "r²SCAN+rVV10", "program": "our DFT code", "energy_above_hull_meV_per_atom": 0, "magnetic_order": "ferromagnetic", "kind_of_order_is_decided_in_this_method": false}, "notes_on_the_results": {"notes": ["The remaining notes are on the crystal's structure and ground state.", "The magnetic order is undecided, since a rougher run with opposed spins, which are slight within the atomic spheres, ended near or below parallel spins and wasn't followed up.", "The moments vanish in a run with spin–orbit coupling, so the magnetic order that is given may exist only without it."]}, "run_times": {"this_property": ["Our DFT code, r²SCAN+rVV10 single point with Bader charges (19 atoms, 162 k-points, spin-polarised): 1.8 min on 16 vCPUs (AMD EPYC)."]}}